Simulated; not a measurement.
{"title": "HF breaking its H–F bond, on bare Rh(111)", "sort": "an etchant's dissociation", "process": "chemical etching, by neutral molecules or atoms in a vacuum, with no ions, light or solvent", "equation": "the surface + HF(g) → F (on 3 Rh) + H (on 3 Rh)", "notation": "A star marks an atom that is bound to the rest of the solid, a dot a dangling bond, and (g) one molecule or atom in the gas.", "surface": "bare Rh(111).", "molecules": ["HF, hydrogen fluoride"], "series": [{"series": "A molecule breaks one of its bonds on a bare surface (the surface: bare Rh(111))", "what_changes": "the etchant", "here": "HF"}, {"series": "A molecule breaks one of its bonds on a bare surface (the etchant: HF)", "what_changes": "the surface and its site", "here": "bare Rh(111)"}], "method": {"slab": "The slab was cut from the bulk crystal, with 4 atomic layers. The lowest 2 are held at the bulk's places. For this record DFT relaxed all but the 32 held atoms of the slab's 64 (Rh₆₄), in a periodic cell of 10.71 by 10.71 Å at 120° (0.99 nm²) that is 22.5 Å high.", "dft": "Plane-wave PAW DFT, with a cutoff of 570 eV (around which the plane waves fade out), a 3×3 mesh of k-points centred on Γ, Gaussian smearing of 0.2 eV and a dipole correction. Each gas is one molecule in a box, at the same cutoff. Structures were converged on r²SCAN+rVV10's own forces, to 0.03 eV/Å unless a doubt says otherwise, by our optimiser, in which a learned potential only chooses the next point. Each energy is then a single point with a search for lower electronic states, magnetic ones included. That search keeps the metal's magnetic order. The values in rev-vdW-DF2 and RPBE are such single points on r²SCAN+rVV10's structures, and not those methods' own minima or saddles. RPBE has no dispersion term, so can put a state that dispersion binds, as it does a large adsorbed molecule, far too high.", "search": "Paths were searched with the potential PET-MAD (PET-MAD-S 1.6, learned from r²SCAN without spin), with D3(BJ) added. From 1 choice of reacting atoms it relaxed 96 poses with the bonds half made, tried to climb from 2 of them to saddles, and drove the bonds from 10 other starts, and found 12 paths, repeats included. 3 of the lowest paths were then tried in DFT. The record gives one that runs downhill from the gas if there is one, and otherwise the lowest, preferring those without side reactions. Each saddle has a negative curvature in DFT, and was followed down on both sides. A lower path, or another reaction altogether, may exist. Any barrier between the gas and the path's start wasn't searched for in DFT. Beside those counts, a second search from 23 new starts, with another learned potential, offered DFT one further path. The path that is given came from it. The lowest product was sought from poses of the whole gas, and then by 410 relaxations in another learned potential, with the fragments set down at random sites or as in like cases' products. DFT relaxed 4 of the forms that those searches gave. The times that are listed leave out those searches' runs on the potentials.", "zero_point_terms": "They are harmonic, from the vibrations of 4 atoms at and around the reacting bonds, with all the others held."}, "known_errors": ["This sort of step hasn't been checked against measurements. Where 17 saddles from the same search were set against experiments, mostly for small molecules on silicon and metals, r²SCAN+rVV10's energy from the gas was off by 0.38 eV on average (70% of their mean size), and too low in 16. In a related check of 14 measured bonds of H, O, Cl and I atoms to metals, r²SCAN+rVV10 overbound by a mean 12% (28% in the four with a halogen), where RPBE erred by 5%.", "In a random 44 steps with a whole barrier, a harder search from another seed moved that by a mean 0.04 eV (3%), and lowered no highest saddle by over 0.05 eV, but in two it found only a barrier 0.3 or 0.5 eV (5 or 48%) higher. Of eight with a partial or stray path, it lowered one by 1.05 eV (75% of those barriers' mean). Of 11 with no barrier, it gave a saddle in one. ", "Energies are electronic ones, extrapolated to no smearing, with no zero-point, thermal or entropy terms and no spin–orbit coupling. They hold for this slab and coverage, and the slab's size wasn't varied for this case."], "doubts": ["Some of these results are doubtful; see the notes after them."], "reacting_bonds": {"mechanism_searched": "One H–F bond parts. The halves were drawn towards open atoms of the surface, but are free to end anywhere, or to part further.", "site_and_mechanism": "with F drawn to Rh and H to Rh", "bonds_to_break": ["F65–H66"], "pairs_that_the_search_drew_together": ["Rh49–F65", "Rh50–H66"]}, "outcome": "One saddle was found on the path.", "values": [{"quantity": "barrier", "definition": "The energy of the saddle less that of the path's start.", "eV": {"r²SCAN+rVV10": 0.56, "rev-vdW-DF2": 0.55, "RPBE": 0.7}, "agreement": "The slab's 2 methods with dispersion span 0.01 eV, or 2% of r²SCAN+rVV10's value.", "zero_point_term_to_add_eV": {"r²SCAN+rVV10": -0.14}}, {"quantity": "saddle's energy from the gas", "definition": "The energy of the saddle less that of the reactants apart. It's negative where the saddle lies below the gas's level.", "eV": {"r²SCAN+rVV10": 0.28, "rev-vdW-DF2": 0.38, "RPBE": 0.78}, "agreement": "The slab's 2 methods with dispersion agree on the sign, and span 0.10 eV, or 36% of r²SCAN+rVV10's value. RPBE, without dispersion, has the same sign as r²SCAN+rVV10.", "zero_point_term_to_add_eV": {"r²SCAN+rVV10": -0.12}}, {"quantity": "reverse barrier", "definition": "The energy of the saddle less that of the path's end.", "eV": {"r²SCAN+rVV10": 0.91, "rev-vdW-DF2": 0.71, "RPBE": 0.6}, "agreement": "The slab's 2 methods with dispersion span 0.20 eV, or 22% of r²SCAN+rVV10's value.", "zero_point_term_to_add_eV": {"r²SCAN+rVV10": -0.07}}, {"quantity": "largest rise", "definition": "Each method's own largest rise from one state to a later one, between the reactants and the products, among the states that it calculated. In r²SCAN+rVV10 it's from the path's start to the saddle.", "eV": {"r²SCAN+rVV10": 0.56, "rev-vdW-DF2": 0.55, "RPBE": 0.78}, "agreement": "The slab's 2 methods with dispersion span 0.01 eV, or 2% of r²SCAN+rVV10's value.", "zero_point_term_to_add_eV": {"r²SCAN+rVV10": -0.14}}, {"quantity": "adsorption energy", "definition": "The energy of the path's start less that of the reactants apart. It's negative where the gas binds, before it reacts. Only places near the reacting sites were searched.", "eV": {"r²SCAN+rVV10": -0.28, "rev-vdW-DF2": -0.17, "RPBE": 0.08}, "agreement": "The slab's 2 methods with dispersion agree on the sign, and span 0.11 eV, or 39% of r²SCAN+rVV10's value. RPBE, without dispersion, has the opposite sign to r²SCAN+rVV10.", "zero_point_term_to_add_eV": {"r²SCAN+rVV10": 0.02}}, {"quantity": "reaction energy", "definition": "The energy of the path's end less that of the reactants apart. It's negative where the step releases energy. The product is the minimum in which this path ends, and may not be the lowest.", "eV": {"r²SCAN+rVV10": -0.63, "rev-vdW-DF2": -0.33, "RPBE": 0.18}, "agreement": "The slab's 2 methods with dispersion agree on the sign, and span 0.30 eV, or 48% of r²SCAN+rVV10's value. RPBE, without dispersion, has the opposite sign to r²SCAN+rVV10.", "zero_point_term_to_add_eV": {"r²SCAN+rVV10": -0.05}}], "rate_constants": {"about": "log₁₀ of rates in s⁻¹ over one saddle at one site, by harmonic transition-state theory. Each takes its method's energies, and r²SCAN+rVV10's quantum vibrations of the atoms that the zero-point terms cover, with those under 50 cm⁻¹ raised to that. The spread is that of the methods with dispersion. It isn't the whole error, since tunnelling, other paths, anharmonic motion and the other atoms' entropy are left out. None is given where a barrier is too low for the theory, or from a molecule that the method binds by under 3kT. They haven't been checked against measurements, and aren't rates of growth or etching.", "tables": [{"of": "From the gas over the saddle. It's for a free site and an ideal gas at 1 Torr, and holds while adsorbed molecules mostly desorb again. None is given where they would mostly fill the site.", "rates": [{"celsius": 25, "log10_per_second": {"r²SCAN+rVV10": 0.8, "rev-vdW-DF2": -1.0, "RPBE": -7.7}, "spread_in_decades": 1.8}, {"celsius": 250, "log10_per_second": {"r²SCAN+rVV10": 1.9, "rev-vdW-DF2": 0.9, "RPBE": -2.9}, "spread_in_decades": 1.0}, {"celsius": 600, "log10_per_second": {"r²SCAN+rVV10": 2.7, "rev-vdW-DF2": 2.1, "RPBE": -0.2}, "spread_in_decades": 0.6}]}, {"of": "From the path's start over the saddle. The molecule can desorb instead, so this doesn't rank gases by how readily they react.", "rates": [{"celsius": 25, "log10_per_second": {"r²SCAN+rVV10": 4.6, "rev-vdW-DF2": 4.7, "RPBE": null}, "spread_in_decades": 0.1}, {"celsius": 250, "log10_per_second": {"r²SCAN+rVV10": 7.5, "rev-vdW-DF2": 7.5, "RPBE": null}, "spread_in_decades": 0.0}, {"celsius": 600, "log10_per_second": {"r²SCAN+rVV10": 9.1, "rev-vdW-DF2": null, "RPBE": null}}]}, {"of": "Backwards from the path's end over the saddle.", "rates": [{"celsius": 25, "log10_per_second": {"r²SCAN+rVV10": -1.1, "rev-vdW-DF2": 2.2, "RPBE": 4.1}, "spread_in_decades": 3.3}, {"celsius": 250, "log10_per_second": {"r²SCAN+rVV10": 5.2, "rev-vdW-DF2": 7.1, "RPBE": 8.2}, "spread_in_decades": 1.9}, {"celsius": 600, "log10_per_second": {"r²SCAN+rVV10": 8.6, "rev-vdW-DF2": 9.7, "RPBE": 10.4}, "spread_in_decades": 1.1}]}]}, "notes": ["A separate search over sites and conformers found no product of this equation alone that lies more than 0.05 eV below this path's.", "In rev-vdW-DF2 the atoms' moments differ much from r²SCAN+rVV10's in the surface before the step, the path's start, the saddle and the path's end.", "In RPBE the atoms' moments differ much from r²SCAN+rVV10's in the surface before the step, the path's start, the saddle and the path's end."], "states": {"about": "All of these are r²SCAN+rVV10's, unless a key names another method. An atom's number is its place in the cell, and a bonded neighbour is any atom within about 1.3 times the sum of the covalent radii, which at a saddle can be a mere contact. Energies count from the surface before the step, with any arriving gas far away. An imaginary wavenumber is from DFT's curvature along a direction that the optimiser's model gave, so its size is a lower limit. Stiff vibrations are the harmonic ones above 1300 cm⁻¹, of the atoms around the reacting bonds alone. Atoms' moments are Hirshfeld's. Where a molecule has no bound empty level, its LUMO is a state of its box. A d band's centre is taken from 10 eV below the Fermi level to 5 eV above. The dipole is the whole cell's, and is positive where its positive end is on top.", "in_order": [{"state": "the surface before the step", "is": "a minimum", "bonded_neighbours_Å": {"Rh49": "9 Rh at 2.66 to 2.68", "Rh50": "9 Rh at 2.66 to 2.68"}, "bader_charges_e": {"Rh49": -0.05, "Rh50": -0.05}, "moments_muB": {"cell": 0.51, "Rh49": -0.46, "Rh50": -0.46}, "work_function_eV": 5.22, "d_band_centres_from_the_fermi_level_eV": {"Rh49": -1.95, "Rh50": -1.95}, "cell's_moment_by_method_muB": {"r²SCAN+rVV10": 0.5, "rev-vdW-DF2": 0.0, "RPBE": 0.0}, "dipole_e_Å": 0.01}, {"state": "the arriving gas", "is": "a molecule of HF", "lengths_Å": {"F65–H66": 0.92}, "stiff_vibrations_per_cm": [4095], "bonded_neighbours_Å": {"F65": "H66 0.92", "H66": "F65 0.92"}, "bader_charges_e": {"F65": -0.72, "H66": 0.72}, "homo_lumo_gap_eV": {"r²SCAN+rVV10": 9.73}}, {"state": "the path's start", "is": "a minimum", "energy_eV": -0.28, "lengths_Å": {"F65–H66": 0.94, "Rh49–F65": 2.59, "Rh50–H66": 2.78}, "stiff_vibrations_per_cm": [3754], "bonded_neighbours_Å": {"Rh49": "9 Rh at 2.66 to 2.69", "Rh50": "9 Rh at 2.65 to 2.69", "F65": "H66 0.94", "H66": "F65 0.94"}, "bader_charges_e": {"Rh49": 0.04, "Rh50": -0.11, "F65": -0.74, "H66": 0.7, "sum over the atoms from the gas": -0.04}, "moments_muB": {"cell": 0.55, "Rh49": -0.43, "Rh50": -0.41, "F65": -0.01, "H66": 0.0}, "work_function_eV": 5.27, "dipole_e_Å": -0.03}, {"state": "the saddle", "is": "a saddle", "energy_eV": 0.28, "lengths_Å": {"F65–H66": 1.4, "Rh49–F65": 2.08, "Rh50–H66": 1.7}, "imaginary_wavenumber_per_cm": 657, "bonded_neighbours_Å": {"Rh49": "F65 2.08, 9 Rh at 2.65 to 2.71", "Rh50": "H66 1.70, 9 Rh at 2.66 to 2.73", "F65": "Rh49 2.08", "H66": "Rh50 1.70"}, "bader_charges_e": {"Rh49": 0.22, "Rh50": -0.12, "F65": -0.62, "H66": 0.23, "sum over the atoms from the gas": -0.39}, "moments_muB": {"cell": 0.79, "Rh49": -0.2, "Rh50": -0.25, "F65": 0.0, "H66": 0.0}, "work_function_eV": 5.6, "dipole_e_Å": -0.2}, {"state": "the path's end", "is": "a minimum", "energy_eV": -0.63, "lengths_Å": {"F65–H66": 2.94, "Rh49–F65": 2.31, "Rh50–H66": 1.81}, "bonded_neighbours_Å": {"Rh49": "H66 1.87, F65 2.31, 9 Rh at 2.63 to 2.75", "Rh50": "H66 1.81, 9 Rh at 2.63 to 2.74", "F65": "Rh52 2.17, Rh53 2.22, Rh49 2.31", "H66": "Rh50 1.81, Rh54 1.85, Rh49 1.87"}, "bader_charges_e": {"Rh49": 0.16, "Rh50": 0.02, "F65": -0.64, "H66": -0.18, "sum over the atoms from the gas": -0.82}, "moments_muB": {"cell": 0.74, "Rh49": -0.39, "Rh50": -0.39, "F65": -0.03, "H66": 0.0}, "work_function_eV": 5.42, "dipole_e_Å": -0.1, "other_bonds_since_the_reactants": "Rh49–H66, Rh52–F65, Rh53–F65 and Rh54–H66 formed"}]}, "structures": {"about": "Positions in Å of the reacting groups and the atoms that hold them, with the vacuum along +z. The minima and saddles are r²SCAN+rVV10's. The slab is periodic in its plane, so two bonded atoms may be printed a cell apart.", "the path's start": "Rh49 0.00 6.18 12.52; Rh50 -1.34 8.51 12.50; Rh52 1.34 3.86 12.50; Rh53 2.69 6.19 12.50; Rh54 1.34 8.51 12.50; F65 -0.24 6.40 15.09; H66 -0.86 7.05 14.81", "the saddle": "Rh49 0.01 6.16 12.54; Rh50 -1.33 8.52 12.55; Rh52 1.35 3.85 12.49; Rh53 2.70 6.18 12.49; Rh54 1.36 8.52 12.50; F65 -0.21 6.53 14.57; H66 -0.82 7.58 13.88", "the path's end": "Rh49 -0.03 6.17 12.54; Rh50 -1.38 8.53 12.52; Rh52 1.34 3.83 12.51; Rh53 2.72 6.19 12.52; Rh54 1.36 8.55 12.52; F65 1.43 5.31 14.10; H66 -0.03 7.79 13.47"}, "notes_on_the_results": {"doubts": ["In r²SCAN+rVV10 this slab is slightly lower with weak magnetic moments, which are probably an artefact of the functional."]}, "run_times": ["search for the step's paths with the learned potential PET-MAD and D3(BJ) (66 atoms): 309 s on 16 vCPUs (AMD EPYC).", "starts for a second search with the learned potential PET-MAD and D3(BJ) (66 atoms): 90 s on 8 vCPUs (Intel Xeon).", "searches for saddles and their ends with a learned potential, and not DFT (66 atoms): 18 s on one shared H100.", "single points on a second search's paths with the learned potential PET-MAD and D3(BJ) (66 atoms): 28 s on 4 vCPUs (AMD EPYC).", "r²SCAN+rVV10 relaxation, with the learned potential PET-MAD choosing the steps, 7 runs (64 to 66 atoms): 108 to 1,020 s each on 16 vCPUs (AMD EPYC, AMD EPYC 9755, AMD EPYC 9R45, Intel Xeon).", "r²SCAN+rVV10 single point, with a search for lower electronic states, 10 runs (64 to 66 atoms): 370 to 5,374 s each on 16 vCPUs (AMD EPYC, AMD EPYC 9755, Intel Xeon, Intel Xeon Platinum 8488C).", "r²SCAN+rVV10 relaxation of a molecule in the DFT code, with the learned potential PET-MAD choosing the steps (2 atoms): 11 s on 8 vCPUs (AMD EPYC).", "r²SCAN+rVV10 single point of a molecule in the DFT code, with a search for lower electronic states (2 atoms): 17 s on 8 vCPUs (AMD EPYC).", "r²SCAN+rVV10 search for saddles and their ends in the DFT code, with the learned potential PET-MAD choosing the steps (66 atoms): 11,598 s on 16 vCPUs (Intel Xeon).", "rev-vdW-DF2 single point of a molecule in the DFT code, with a search for lower electronic states (2 atoms): 9 s on 8 vCPUs (AMD EPYC).", "RPBE single point of a molecule in the DFT code, with a search for lower electronic states (2 atoms): 6 s on 8 vCPUs (AMD EPYC).", "rev-vdW-DF2 single point, with a search for lower electronic states (64 atoms): 582 s on 16 vCPUs (Intel Xeon).", "RPBE single point, with a search for lower electronic states (64 atoms): 320 s on 16 vCPUs (AMD EPYC).", "rev-vdW-DF2 single points on 3 structures in the DFT code, with a search for lower electronic states (66 atoms): 965 s on 16 vCPUs (AMD EPYC).", "RPBE single points on 3 structures in the DFT code, with a search for lower electronic states (66 atoms): 958 s on 16 vCPUs (Intel Xeon).", "r²SCAN+rVV10 force constants by finite differences in the DFT code, 4 runs (64 to 66 atoms): 1,410 to 1,812 s each on 16 vCPUs (AMD EPYC).", "r²SCAN+rVV10 force constants by finite differences in the DFT code (2 atoms): 25 s on 8 vCPUs (AMD EPYC)."]}